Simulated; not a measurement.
{"formula": "Co2PdPt", "space_group": "Cmmm", "property": "band gap", "method": {"name": "HSE06, without phonons or spin–orbit coupling", "program": "dft", "known_error": "In our tests HSE06 closed several narrow gaps, of up to 0.3 eV, and an optical one of 0.75 eV. A zero can also be false where the real crystal has a lower symmetry."}, "notes": ["The remaining notes are on the crystal's structure and ground state.", "r²SCAN puts the magnetic metals Cr, Fe and Co too low in energy beside many of their compounds, so one that has been made can seem unstable, most of all where that element is among its competing phases.", "r²SCAN can give a metal moments that are too large, or that the real one lacks, and can choose the wrong order."], "values": {"band_gap_eV": 0.0}, "structure": {"cell": {"a": 5.325, "b": 7.469, "c": 2.662}, "sites": [["Co", "4e", 0.25, 0.25, 0], ["Pd", "2c", 0.5, 0, 0.5], ["Pt", "2d", 0, 0, 0.5]], "relaxed_in": "r²SCAN", "starting_structure": "a calculated one from the Alexandria database"}, "ground_state": {"method": "r²SCAN", "program": "dft", "energy_above_hull_meV_per_atom": 53, "band_gap_eV": 0.0, "band_gap_with_spin_orbit_eV": 0.0, "magnetic_order": "ferromagnetic"}, "notes_on_the_results": {"notes": ["Neither spin has a gap at the Fermi level in HSE06.", "HSE06's result is from a start with a U on the d or f orbitals (but none in the result), which ends 10 meV per atom below the usual start, with no atom moved."]}, "run_times": {"this_property": ["HSE06 single point with band energies (4 atoms, 250 k-points, bands at 13 k-points, spin-polarised): 9.8 min on 16 vCPUs (Intel Xeon).", "HSE06 single point (4 atoms, 250 k-points, spin-polarised): 20 s on 16 vCPUs (Intel Xeon).", "HSE06 single point with band energies (4 atoms, 250 k-points, bands at 13 k-points, spin-polarised): 79 s on 16 vCPUs (Intel Xeon).", "Together these used 3.0 vCPU-hours."]}}